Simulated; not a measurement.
{"series": "Cu (in place of Mo) paired with another guest in Mo", "what_changes": "the other guest", "about": "These values are gathered from the members' own records, and the series may have further members that aren't given here. A pair of members is compared in the methods that have both. The methods disagree on it if two put it in opposite orders, each by more than any stated margin, and it's otherwise too close to tell if one is within that margin. Signs are counted likewise. A percentage is null where the mean size is within the margin. Agreement between methods doesn't show that they're right.", "quantities": [{"quantity": "the greatest binding energy among the forms calculated, positive where the two attract, in eV", "methods_and_checks": ["Plane-wave PAW DFT in VASP 6.6.1, at 0 K and with no zero-point energy, in one periodic supercell of the ideal crystal. The learned potential PET-MAD proposed starts, and r²SCAN relaxed them. PBEsol and RPBE are single points on those structures, scaled to each one's own volume, and might themselves prefer others. All three share r²SCAN's corrections for a denser k-mesh and for elastic images. Against five measured pairs of substitutional metals in Cu and Ag, r²SCAN's mean error is 0.03 eV (29%), and it missed our mark on their differences, so close members may be out of order. It binds six measured pairs with interstitial guests in Nb and Ta 8 to 80% too weakly, which met our mark for two interstitials, and missed it for an interstitial with a substitutional guest. Compounds haven't been checked. In three tests in Al and Cu, a larger cell moved r²SCAN's values by 0.001 to 0.08 eV (2 to 60%)."], "members": [{"member": "B (between the sites)", "note": "r²SCAN's are 1.87 Å apart. Its own record lists doubts.", "r²SCAN": 1.052, "PBEsol": 1.049, "RPBE": 0.858}, {"member": "C (between the sites)", "note": "r²SCAN's are 1.89 Å apart. Its own record lists doubts.", "r²SCAN": 0.811, "PBEsol": 0.807, "RPBE": 0.629}, {"member": "Cl (in place of Mo)", "note": "r²SCAN's are 2.87 Å apart.", "r²SCAN": 0.413, "PBEsol": 0.394, "RPBE": 0.365}, {"member": "Cu (in place of Mo)", "note": "r²SCAN's are 2.66 Å apart.", "r²SCAN": 0.235, "PBEsol": 0.213, "RPBE": 0.191}, {"member": "F (off-centre in a vacancy of Mo)", "note": "r²SCAN's are 2.58 Å apart. Its own record lists doubts.", "r²SCAN": 0.556, "PBEsol": 0.533, "RPBE": 0.507}, {"member": "H (between the sites)", "note": "r²SCAN's are 1.68 Å apart.", "r²SCAN": 0.405, "PBEsol": 0.415, "RPBE": 0.347}, {"member": "N (between the sites)", "note": "r²SCAN's are 1.92 Å apart. Its own record lists doubts.", "r²SCAN": 0.806, "PBEsol": 0.786, "RPBE": 0.629}, {"member": "O (between the sites)", "note": "r²SCAN's are 1.96 Å apart. Its own record lists doubts.", "r²SCAN": 1.046, "PBEsol": 1.009, "RPBE": 0.873}, {"member": "P (in place of Mo)", "note": "r²SCAN's are 3.29 Å apart. Its own record lists doubts.", "r²SCAN": 0.14, "PBEsol": 0.157, "RPBE": 0.133}, {"member": "S (in place of Mo)", "note": "r²SCAN's are 3.06 Å apart. Its own record lists doubts.", "r²SCAN": 0.275, "PBEsol": 0.278, "RPBE": 0.235}], "agreement": {"margin": 0.02, "all methods": {"on_each_member's_sign": {"agree": 10, "disagree": 0}, "on_each_pair's_order": {"agree": 42, "disagree": 0, "too_close_to_tell": 3}}, "PBEsol against r²SCAN": {"on_each_member's_sign": {"agree": 10, "disagree": 0}, "on_each_pair's_order": {"agree": 42, "disagree": 0, "too_close_to_tell": 3}, "mean_difference": -0.0098, "mean_absolute_difference_as_percent_of_the_mean_size": 2.8, "mean_absolute_difference_in_changes_between_members_as_percent_of_their_mean_size": 5.1}, "RPBE against r²SCAN": {"on_each_member's_sign": {"agree": 10, "disagree": 0}, "on_each_pair's_order": {"agree": 42, "disagree": 0, "too_close_to_tell": 3}, "mean_difference": -0.0972, "mean_absolute_difference_as_percent_of_the_mean_size": 16.9, "mean_absolute_difference_in_changes_between_members_as_percent_of_their_mean_size": 20.8}}}, {"quantity": "the binding energy of the closest form calculated (r²SCAN's lowest of any within 0.15 Å of the least distance), positive where the two attract, in eV", "methods_and_checks": ["Plane-wave PAW DFT in VASP 6.6.1, at 0 K and with no zero-point energy, in one periodic supercell of the ideal crystal. The learned potential PET-MAD proposed starts, and r²SCAN relaxed them. PBEsol and RPBE are single points on those structures, scaled to each one's own volume, and might themselves prefer others. All three share r²SCAN's corrections for a denser k-mesh and for elastic images. Against five measured pairs of substitutional metals in Cu and Ag, r²SCAN's mean error is 0.03 eV (29%), and it missed our mark on their differences, so close members may be out of order. It binds six measured pairs with interstitial guests in Nb and Ta 8 to 80% too weakly, which met our mark for two interstitials, and missed it for an interstitial with a substitutional guest. Compounds haven't been checked. In three tests in Al and Cu, a larger cell moved r²SCAN's values by 0.001 to 0.08 eV (2 to 60%)."], "members": [{"member": "B (between the sites)", "note": "r²SCAN's are 1.87 Å apart. Its own record lists doubts.", "r²SCAN": 1.052, "PBEsol": 1.049, "RPBE": 0.858}, {"member": "C (between the sites)", "note": "r²SCAN's are 1.89 Å apart. Its own record lists doubts.", "r²SCAN": 0.811, "PBEsol": 0.807, "RPBE": 0.629}, {"member": "Cl (in place of Mo)", "note": "r²SCAN's are 2.40 Å apart.", "r²SCAN": 0.269, "PBEsol": 0.103, "RPBE": 0.147}, {"member": "Cu (in place of Mo)", "note": "r²SCAN's are 2.66 Å apart.", "r²SCAN": 0.235, "PBEsol": 0.213, "RPBE": 0.191}, {"member": "F (off-centre in a vacancy of Mo)", "note": "r²SCAN's are 2.38 Å apart. Its own record lists doubts.", "r²SCAN": 0.387, "PBEsol": 0.381, "RPBE": 0.359}, {"member": "H (between the sites)", "note": "r²SCAN's are 1.68 Å apart.", "r²SCAN": 0.405, "PBEsol": 0.415, "RPBE": 0.347}, {"member": "N (between the sites)", "note": "r²SCAN's are 1.92 Å apart. Its own record lists doubts.", "r²SCAN": 0.806, "PBEsol": 0.786, "RPBE": 0.629}, {"member": "O (between the sites)", "note": "r²SCAN's are 1.96 Å apart. Its own record lists doubts.", "r²SCAN": 1.046, "PBEsol": 1.009, "RPBE": 0.873}, {"member": "P (in place of Mo)", "note": "r²SCAN's are 2.64 Å apart. Its own record lists doubts.", "r²SCAN": -0.036, "PBEsol": -0.059, "RPBE": -0.052}, {"member": "S (in place of Mo)", "note": "r²SCAN's are 2.36 Å apart. Its own record lists doubts.", "r²SCAN": 0.062, "PBEsol": -0.057, "RPBE": -0.016}], "agreement": {"margin": 0.02, "all methods": {"on_each_member's_sign": {"agree": 9, "disagree": 1}, "on_each_pair's_order": {"agree": 40, "disagree": 1, "too_close_to_tell": 4}}, "PBEsol against r²SCAN": {"on_each_member's_sign": {"agree": 9, "disagree": 1}, "on_each_pair's_order": {"agree": 40, "disagree": 1, "too_close_to_tell": 4}, "mean_difference": -0.039, "mean_absolute_difference_as_percent_of_the_mean_size": 8.0, "mean_absolute_difference_in_changes_between_members_as_percent_of_their_mean_size": 12.3}, "RPBE against r²SCAN": {"on_each_member's_sign": {"agree": 9, "disagree": 0, "too_close_to_tell": 1}, "on_each_pair's_order": {"agree": 41, "disagree": 1, "too_close_to_tell": 3}, "mean_difference": -0.107, "mean_absolute_difference_as_percent_of_the_mean_size": 21.0, "mean_absolute_difference_in_changes_between_members_as_percent_of_their_mean_size": 17.6}}}]}